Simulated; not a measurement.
{"formula": "RuSn", "space_group": "Pm-3m", "property": "Mössbauer parameters", "of": {"nucleus": "119Sn"}, "method": {"name": "r²SCAN", "program": "dft", "known_error": "In our tests its isomer shifts missed 27 measured ones by 0.12 mm/s on average, and its splittings were typically a quarter off, and too large for tin(II)."}, "notes": ["The parameters are for atoms at rest. Velocities are for the γ ray of 23.87 keV.", "The isomer shift is against CaSnO₃ or SnO₂, from the density at the nucleus by a straight line that is fitted to the measured shifts of 27 sites. How well it ranks similar crystals hasn't been tested.", "The values leave out spin–orbit coupling."], "structure": {"cell": {"a": 3.208}, "sites": [["Ru", "1a", 0, 0, 0], ["Sn", "1b", 0.5, 0.5, 0.5]], "relaxed_in": "r²SCAN", "starting_structure": "a calculated one from the Open Quantum Materials Database"}, "values": {"sites": {"Sn": {"isomer_shift_mm_per_s": 1.47, "quadrupole_splitting_mm_per_s": 0}}}, "ground_state": {"method": "r²SCAN", "program": "dft", "energy_above_hull_meV_per_atom": 63, "magnetic_order": "none"}, "notes_on_the_results": {"notes": ["By Löwdin's projections, Sn's valence shell holds 1.23 s and 2.55 p electrons. These counts move charge from anions to cations, so they compare only between sites with like neighbours, and to about 0.03 electron. In a few test crystals an s electron was worth about +3.6 mm/s of shift, and a p electron −0.4."]}, "run_times": {"this_property": ["r²SCAN single point with electric field gradients, 2 runs (2 atoms): 6 s (11,664 k-points) and 13 s (32,000 k-points) on 4 vCPUs (AMD EPYC).", "r²SCAN single point (2 atoms, 6,912 k-points): 4 s on 4 vCPUs (AMD EPYC).", "Together these used 92 vCPU-seconds."]}}